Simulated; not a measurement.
{"formula": "K3Nb2AsSe11", "space_group": "Cc", "property": "relaxed structure and ground state", "method": {"name": "r²SCAN", "program": "ABINIT 10.8.3", "in_general": "The crystal is relaxed with density functional theory in ABINIT, a plane-wave PAW code, using r²SCAN, a meta-GGA functional, with spin. DFT starts from a learned potential's guess (PET-MAD or PET-OMat) where that lies near the starting structure, and from the starting structure too where the guess goes far. A few collinear magnetic orders are tried wherever a moment survives, and the relaxation keeps the starting symmetry unless such an order lowers it. All this is at 0 K, for perfectly ordered crystals, without zero-point energy, spin–orbit coupling, a Hubbard U or long-range dispersion forces. ABINIT's PAW files are the JTH set, which was made with PBE."}, "structure": {"cell": {"a": 15.082, "b": 13.173, "c": 10.042, "beta": 100.1}, "sites": [["K", "4a", 0, 0.068, 0], ["K", "4a", 0.1175, 0.4183, 0.7552], ["K", "4a", 0.2466, 0.0738, 0.661], ["Nb", "4a", 0.2, 0.2265, 0.2727], ["Nb", "4a", 0.3862, 0.2942, 0.0891], ["As", "4a", 0.4625, 0.1531, 0.8209], ["Se", "4a", 0.0378, 0.169, 0.6747], ["Se", "4a", 0.0901, 0.3066, 0.0734], ["Se", "4a", 0.1177, 0.3472, 0.4255], ["Se", "4a", 0.131, 0.076, 0.3306], ["Se", "4a", 0.2062, 0.2017, 0.0151], ["Se", "4a", 0.3001, 0.4624, 0.0263], ["Se", "4a", 0.3075, 0.4047, 0.2492], ["Se", "4a", 0.3302, 0.2498, 0.4811], ["Se", "4a", 0.3693, 0.1602, 0.2952], ["Se", "4a", 0.396, 0.3164, 0.8308], ["Se", "4a", 0.3981, 0.0976, 0.015]], "relaxed_in": "r²SCAN", "starting_structure": "a measured one from the Crystallography Open Database", "before_relaxation": {"space_group": "Cc", "cell": {"a": 14.944, "b": 12.916, "c": 9.945, "beta": 100.48}, "sites": [["K", "4a", 0, 0.0692, 0], ["K", "4a", 0.1208, 0.4221, 0.7505], ["K", "4a", 0.2489, 0.078, 0.6702], ["Nb", "4a", 0.2021, 0.2239, 0.2709], ["Nb", "4a", 0.3884, 0.2899, 0.0876], ["As", "4a", 0.4673, 0.15, 0.8173], ["Se", "4a", 0.0402, 0.171, 0.6713], ["Se", "4a", 0.091, 0.3084, 0.0701], ["Se", "4a", 0.1225, 0.3463, 0.427], ["Se", "4a", 0.1291, 0.0753, 0.3299], ["Se", "4a", 0.2063, 0.2005, 0.0109], ["Se", "4a", 0.3021, 0.4624, 0.0239], ["Se", "4a", 0.3104, 0.4042, 0.2477], ["Se", "4a", 0.3349, 0.2446, 0.4818], ["Se", "4a", 0.3718, 0.1534, 0.2936], ["Se", "4a", 0.3966, 0.3143, 0.8261], ["Se", "4a", 0.4023, 0.0913, 0.0114]]}}, "values": {"volume_Å3_per_atom": 28.88, "density_g_per_cm3": 4.22, "formation_energy_eV_per_atom": -0.863, "band_gap_eV": 1.45, "least_direct_gap_eV": 1.51, "magnetic_order": "none"}, "measured": ["Measured at an unlisted temperature: a = 14.944 Å, b = 12.916 Å, c = 9.945 Å and β = 100.48° (Do and Kanatzidis, Journal of Alloys and Compounds 381, 41, 2004; COD 1536467). The relaxed volume is 4.1% larger. In the measured cell, the relaxed fractional coordinates put every atom within 0.12 Å of its measured place."], "notes_on_the_results": {"notes": ["Relaxed K₃Nb₂AsSe₁₁: space group Cc, 34 atoms in the primitive cell, 28.88 Å³ per atom, 4.22 g/cm³", "Neighbours: K1 has 10 Se at 3.37 to 3.92 Å [1 more Se at 4.20 Å]. K2 has 10 Se at 3.44 to 4.05 Å and 1 As at 4.00 Å [1 more Se at 4.19 Å]. K3 has 10 Se at 3.30 to 4.10 Å and 1 As at 3.53 Å [2 more Se at 4.54 to 4.55 Å]. Nb1 has 7 Se at 2.36 to 2.89 Å [distorted NbSe₇ pentagonal bipyramid]. Nb2 has 7 Se at 2.35 to 2.95 Å [distorted NbSe₇ pentagonal bipyramid]. As has 3 Se (1 at 2.38, 1 at 2.39 and 1 at 2.44 Å) and 2 K at 3.53 and 4.00 Å. Se1 and Se4 have 1 Nb at 2.35 to 2.36 Å and 4 K at 3.30 to 3.66 Å. Se2 has 1 Se at 2.38 Å, 1 Nb at 2.59 Å (Se–Se–Nb 64°) and 3 K (1 at 3.45, 1 at 3.61 and 1 at 4.05 Å). Se3 has 1 As at 2.39 Å, 1 Nb at 2.66 Å (As–Se–Nb 105°) and 2 K at 3.44 and 3.53 Å. Se5 has 1 Se at 2.38 Å, 2 Nb at 2.63 and 2.95 Å and 4 K at 3.55 to 4.08 Å. Se6 and Se8 have 1 Se at 2.35 to 2.37 Å, 1 Nb at 2.59 to 2.63 Å (Se–Se–Nb 63 to 64°) and 2 K at 3.32 to 3.56 Å. Se7 and Se9 have 1 Se at 2.35 to 2.37 Å, 2 Nb at 2.60 to 2.89 Å and 2 K at 3.51 to 3.97 Å. Se10 has 1 As at 2.38 Å, 1 Nb at 2.64 Å (As–Se–Nb 92°) and 1 K at 3.92 Å. Se11 has 1 As at 2.44 Å, 1 Nb at 2.71 Å (As–Se–Nb 89°) and 3 K (1 at 3.69, 1 at 3.74 and 1 at 3.89 Å). The shortest Nb–Nb distance is 3.73 Å.", "Formation energy: −0.863 eV per atom, from bcc K (space group Im-3m), bcc Nb (space group Im-3m), black As (space group Cmce, not its usual form) and trigonal Se (space group P3_121).", "Magnetism: no moments survive from a start with parallel spins.", "Band gap (r²SCAN): 1.45 eV, indirect, from a point near k = (0, 0.63, 0) to a point near k = (0.89, 0.05, −0.53). The least direct gap is 1.51 eV, at a point near k = (0.74, 0, −0.57). Here k is in the reciprocal axes of the conventional cell."]}, "run_times": {"this_calculation": ["The learned potential PET-MAD, first guess at the structure, which DFT may not use (34 atoms): 11 s on 4 vCPUs (AMD EPYC).", "ABINIT, r²SCAN single point, 2 runs (34 atoms): 9.9 min (9 k-points, spin-polarised, light settings) and 12 min (24 k-points) on 16 vCPUs (Intel Xeon).", "The learned potential PET-OMat, finite-difference Hessian to precondition DFT's relaxation (34 atoms): 16 s on 4 vCPUs (AMD EPYC).", "ABINIT, r²SCAN relaxation (34 atoms, 9 k-points, 4 steps): 29 min on 16 vCPUs (Intel Xeon).", "ABINIT, r²SCAN single point with band energies (34 atoms, 12 k-points, bands at 126 k-points): 37 min on 16 vCPUs (Intel Xeon).", "Together these used 23 vCPU-hours."]}}